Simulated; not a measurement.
{"formula": "Ba4Sb2O", "space_group": "I4/mmm", "property": "electronic permittivity and Born charges", "method": {"name": "HSE06 perturbation theory, with the ions held, on the structure from r²SCAN+rVV10", "program": "dft", "known_error": "In our tests of HSE06 on 19 crystals without moments, the electronic permittivity was typically 2% from the measured one, and at worst 35% too low."}, "notes": ["The indices and the reflectance, at normal incidence, hold well below the gap and above the vibrations, and the polarisability is by Clausius and Mossotti's relation. A single permittivity is a mean over directions, and the single index and the reflectance follow from the mean electronic permittivity. The principal indices are listed lowest first, and the birefringence is their spread.", "Tensors have x along a and y in the plane of a and b, and a Born tensor is that of the atom at its site's listed position, with a row for each direction of the field. An element's sites are numbered in the structure's order.", "The values leave out spin–orbit coupling.", "The remaining notes are on the crystal's structure and ground state.", "Without spin–orbit coupling, a narrow gap in r²SCAN+rVV10 of a compound of Sb, Te, Hg or Tl can be too wide as well as too narrow.", "With spin–orbit coupling a gap in r²SCAN+rVV10 is usually too narrow, so it needn't be nearer the real one than the gap without."], "caution": "Some of these results are doubtful; see the notes after them.", "values": {"electronic_permittivity": 7.68, "refractive_index": 2.77, "principal_refractive_indices": [2.699, 2.807, 2.807], "birefringence": 0.109, "reflectance_below_the_gap": 0.221, "electronic_polarisability_Å3_per_formula_unit": 41.4, "electronic_permittivity_tensor": [[7.88, 0, 0], [0, 7.88, 0], [0, 0, 7.28]], "born_charges_e": [{"site": "Ba1", "mean": 2.54, "tensor": [[2.75, 0, 0], [0, 2.65, 0], [0, 0, 2.22]]}, {"site": "Ba2", "mean": 2.55, "tensor": [[2.58, 0, 0], [0, 2.58, 0], [0, 0, 2.51]]}, {"site": "Sb", "mean": -3.51, "tensor": [[-3.54, 0, 0], [0, -3.54, 0], [0, 0, -3.43]]}, {"site": "O", "mean": -3.17, "tensor": [[-3.47, 0, 0], [0, -3.47, 0], [0, 0, -2.58]]}]}, "structure": {"cell": {"a": 5.247, "c": 18.236}, "sites": [["Ba", "4c", 0, 0.5, 0], ["Ba", "4e", 0, 0, 0.1704], ["Sb", "4e", 0, 0, 0.3623], ["O", "2a", 0, 0, 0]], "relaxed_in": "r²SCAN+rVV10", "starting_structure": "a calculated one from the Materials Project"}, "ground_state": {"method": "r²SCAN+rVV10", "program": "dft", "energy_above_hull_meV_per_atom": 0, "magnetic_order": "none"}, "notes_on_the_results": {"notes": ["Where the gap without exact exchange is narrow or closed, as it is here, HSE06's electronic permittivity can be far off.", "The structure's stability wasn't tested in HSE06. In r²SCAN+rVV10 a vibration at Γ is imaginary, at 81i cm⁻¹."]}, "run_times": {"this_property": ["HSE06 single point (7 atoms, 36 k-points): 33 s on 16 vCPUs (AMD EPYC).", "HSE06 DFPT permittivity and Born charges with their ground state (7 atoms, 36 k-points, 864-point k-mesh for the field's response in a reduced basis, 18-point k-mesh for the exact exchange in that response): 14 min on 32 vCPUs (AMD EPYC).", "Together these used 7.8 vCPU-hours."]}}